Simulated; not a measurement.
{"formula": "Bi2O3", "space_group": "P31c", "property": "dielectric response", "method": {"name": "r²SCAN perturbation theory, at 0 K", "program": "dft", "known_error": "In our tests of r²SCAN on salts of Pb or Bi, without spin–orbit coupling, the static permittivity was typically 17% from the measured one and up to 68% (12 crystals), and no electronic permittivity under 10 was compared with a measurement."}, "notes": ["r²SCAN can greatly overstate the polar distortion of a salt of Pb or Bi, and the frequencies and the static permittivity may then be well off.", "The indices and the reflectance, at normal incidence, hold well below the gap and above the vibrations, and the polarisability is by Clausius and Mossotti's relation. A single permittivity is a mean over directions, and the single index and the reflectance follow from the mean electronic permittivity. The principal indices are listed lowest first, and the birefringence is their spread.", "Tensors have x along a and y in the plane of a and b, and a Born tensor is that of the atom at its site's listed position, with a row for each direction of the field. An element's sites are numbered in the structure's order.", "The listed frequencies are harmonic, at Γ and transverse, with each degenerate set given once. Stability away from Γ wasn't calculated.", "The static permittivity is for a cell that keeps its shape, so it leaves out any part from a piezoelectric strain.", "The remaining notes are on the crystal's structure and ground state.", "With spin–orbit coupling a gap in r²SCAN is usually too narrow, so it needn't be nearer the real one than the gap without."], "caution": "Some of these results are doubtful; see the notes after them.", "values": {"static_permittivity": 39.1, "electronic_permittivity": 6.38, "ionic_permittivity": 32.8, "refractive_index": 2.53, "principal_refractive_indices": [2.513, 2.513, 2.551], "birefringence": 0.038, "reflectance_below_the_gap": 0.187, "electronic_polarisability_Å3_per_formula_unit": 12.3, "static_permittivity_tensor": [[40.1, 0, 0], [0, 40.1, 0], [0, 0, 37.3]], "electronic_permittivity_tensor": [[6.32, 0, 0], [0, 6.32, 0], [0, 0, 6.51]], "born_charges_e": [{"site": "Bi1", "mean": 3.88, "tensor": [[4.37, -0.45, 0], [0.45, 4.37, 0], [0, 0, 2.89]]}, {"site": "Bi2", "mean": 4.44, "tensor": [[4.99, -0.51, 0.29], [-0.51, 3.43, 0.11], [-0.04, -0.07, 4.89]]}, {"site": "O1", "mean": -2.91, "tensor": [[-2.16, -0.55, -0.1], [-0.76, -3.44, -0.61], [0.36, -0.28, -3.13]]}, {"site": "O2", "mean": -2.82, "tensor": [[-2.69, -1.07, -0.57], [-0.91, -3.04, 0.14], [-0.3, 0.03, -2.72]]}], "infrared_active_frequencies_cm-1": [57, 64, 70, 79, 85, 108, 110, 113, 138, 139, 159, 169, 210, 215, 244, 254, 284, 297, 326, 348, 348, 383, 441, 461, 463, 508, 543, 566], "permittivity_that_each_adds": [1.75, 1.59, 0.54, 2.26, 1.75, 0.18, 4.6, 2.57, 0.28, 0.07, 6.02, 0.25, 2.84, 5.13, 0.06, 0.0, 0.66, 0.04, 0.18, 0.08, 0.14, 0.13, 1.18, 0.02, 0.02, 0.17, 0.02, 0.25], "other_optical_frequencies_cm-1": [17, 89, 102, 133, 240, 244, 338, 457, 480, 560], "highest_polar_longitudinal_frequency_cm-1": 612}, "measured": ["Measured on Bi2O3 (cubic): refractive index 2.42 (at 589 nm).", "Measured on Bi2O3 (α (bismite), P21/c): refractive index 2.42 (at 589 nm).", "Measured on Bi2O3 (P21/c): static permittivity 40.", "Measured on Bi2O3 (P21/c): static permittivity 18.2 (298 K, at 2 MHz)."], "structure": {"cell": {"a": 7.803, "c": 6.087}, "sites": [["Bi", "2b", "1/3", "2/3", 0], ["Bi", "6c", 0.1435, 0.3413, 0.4979], ["O", "6c", 0.0807, 0.4922, 0.8005], ["O", "6c", 0.116, 0.867, 0.1173]], "relaxed_in": "r²SCAN", "starting_structure": "a calculated one from the Materials Project"}, "ground_state": {"method": "r²SCAN", "program": "dft", "energy_above_hull_meV_per_atom": 35, "magnetic_order": "none"}, "notes_on_the_results": {"notes": ["The k-mesh may be coarse for the vibrations. It wasn't refined further, since a small error in their forces would change the static permittivity by under 4%.", "Of the 32.8 that the ions add to the mean permittivity, 6.02 comes from the vibration at 159 cm⁻¹ (kinetic energy 78% O and 22% Bi), 5.13 from that at 215 cm⁻¹ (87% O and 13% Bi) and 4.60 from that at 110 cm⁻¹ (74% Bi and 26% O). The lowest vibration that adds 0.1 or more is at 57 cm⁻¹ (93% Bi), and adds 1.75. The polar vibrations' mean frequency, weighted by what each adds and taken over inverse squares, is 110 cm⁻¹.", "The lowest optical vibration's kinetic energy is 89% Bi and 11% O, and the highest one's 97% O.", "The lowest frequency is too near zero to tell whether the crystal would distort, since for such a vibration a real one under 20 cm⁻¹ can't be told from an imaginary one.", "The remaining notes are on the crystal's structure and ground state.", "The crystal lies 35 meV per atom above another structure of this formula, a measured one (COD 1526458) in space group P2_1/c.", "Without spin–orbit coupling, a wide gap in r²SCAN of an oxide of Bi is typically within about 10% of the measured edge of absorption."]}, "run_times": {"this_property": ["r²SCAN DFPT Γ-point phonons, permittivity and Born charges with their ground state (20 atoms, 80 k-points, further k-points of its own for the field's response): 1.9 min on 16 vCPUs (AMD EPYC)."]}}